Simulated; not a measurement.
{"formula": "CaPt2Al3", "space_group": "C2/m", "property": "relaxed structure and formation energy", "method": {"name": "r²SCAN", "program": "our DFT code", "known_error": "On alloys and other crystals with few anions or none in our tests, it missed measured formation enthalpies by 0.05 eV per atom and volumes by 1.5% on average. Its competing phases and elements may have used any of our builds. Put on one zero, their energies agreed within 0.13 meV per atom in nine of ten, but about one magnetic run in fifty ended in another state."}, "notes": ["A learned potential took the relaxation's first steps, and DFT finished it. No distortion of lower symmetry was looked for, except any that an order of spins or orbitals brings, so the crystal may be unstable against one.", "The values with spin–orbit coupling rest on a further run, with no atom moved. All the others leave it out. In our tests on six compounds, our DFT code and VASP differed by 0.01 eV per atom on average in the coupling's effect on the formation energy.", "The hull is built from a list of measured and predicted phases of these elements, in the same method. Most of those were relaxed by a learned potential and then loosely by DFT, which in a few left the potential's cell as it was.", "In our tests the cohesive energies of 22 transition metals missed by 0.4 eV per atom on average, and a compound carries its elements' errors in proportion.", "The states at the Fermi level are averaged over about 0.1 eV.", "A label such as Ca1 counts that element's sites, in the structure's order.", "The formation energy is relative to fcc Ca, fcc Pt and fcc Al."], "caution": "Some of these results are doubtful; see the notes after them.", "values": {"formation_energy_eV_per_atom": -0.998, "energy_above_hull_meV_per_atom": 37, "cohesive_energy_eV_per_atom": 5.04, "band_gap_eV": 0.0, "states_at_fermi_level_per_eV_per_atom": 0.34, "unenhanced_sommerfeld_coefficient_mJ_per_K2_per_mol_of_atoms": 0.8, "density_g_per_cm3": 7.76, "volume_Å3_per_atom": 18.24, "magnetic_order": "none", "formation_energy_with_spin_orbit_eV_per_atom": -0.984, "band_gap_with_spin_orbit_eV": 0.0, "states_at_fermi_level_with_spin_orbit_per_eV_per_atom": 0.34, "dimensions_of_bonding": 3, "is_polar": false, "nearest_neighbours_Å": {"Pt–Al": 2.44, "Ca–Pt": 3.06, "Ca–Al": 3.17}, "neighbours": {"Ca1": "6 Pt (2 at 3.06 and 4 at 3.21 Å) and 6 Al (4 at 3.20 and 2 at 3.40 Å)", "Ca2": "11 Al at 3.17 to 3.53 Å and 6 Pt (2 at 3.21, 2 at 3.22 and 2 at 3.24 Å)", "Pt1": "6 Al (3 at 2.57, 1 at 2.60 and 2 at 2.62 Å) and 3 Ca (1 at 3.06 and 2 at 3.21 Å)", "Pt2": "7 Al at 2.44 to 2.63 Å, 1 Pt at 3.01 Å and 2 Ca at 3.24 Å", "Pt3": "5 Al at 2.54 to 2.68 Å, 1 Pt at 3.01 Å and 4 Ca (2 at 3.21 and 2 at 3.22 Å)", "Al1": "4 Pt (2 at 2.46 and 2 at 2.68 Å), 4 Al at 2.76 Å and 4 Ca at 3.50 Å", "Al2": "4 Pt (2 at 2.54 and 2 at 2.63 Å), 5 Al (1 at 2.74, 2 at 2.76 and 2 at 3.14 Å) and 3 Ca (1 at 3.17, 1 at 3.40 and 1 at 3.51 Å)", "Al3 and Al5": "4 Pt at 2.44 to 2.63 Å, 5 Al at 2.74 to 3.14 Å and 3 Ca at 3.20 to 3.52 Å", "Al4": "4 Pt (1 at 2.59, 1 at 2.60 and 2 at 2.62 Å), 3 Al (1 at 2.74 and 2 at 3.10 Å) and 3 Ca (2 at 3.29 and 1 at 3.53 Å)"}, "lowest_mixture_of_other_formulas": [{"formula": "CaPt3Al5", "space_group": "Pnma", "share_of_atoms": 0.75, "formation_energy_eV_per_atom": -1.036, "structure_is_by_analogy": true}, {"formula": "CaPtAl", "space_group": "Pnma", "share_of_atoms": 0.25, "formation_energy_eV_per_atom": -1.034, "structure_is_from": "the Materials Project"}], "energy_above_that_mixture_meV_per_atom": 37}, "structure": {"cell": {"a": 16.439, "b": 4.17, "c": 10.057, "beta": 107.8}, "sites": [["Ca", "2a", 0, 0, 0], ["Ca", "4i", 0.16, 0, 0.7076], ["Pt", "4i", 0.1943, 0, 0.1318], ["Pt", "4i", 0.3616, 0, 0.5473], ["Pt", "4i", 0.4704, 0, 0.2232], ["Al", "2d", 0, 0.5, 0.5], ["Al", "4i", 0.0411, 0, 0.3522], ["Al", "4i", 0.2142, 0, 0.3952], ["Al", "4i", 0.323, 0, 0.0324], ["Al", "4i", 0.3735, 0, 0.7963]], "relaxed_in": "r²SCAN", "before_relaxation": {"source": "a calculated one from the Alexandria database", "space_group": "C2/m", "cell": {"a": 16.573, "b": 4.173, "c": 10.145, "beta": 107.73}, "sites": [["Ca", "2a", 0, 0, 0], ["Ca", "4i", 0.1597, 0, 0.7069], ["Pt", "4i", 0.1949, 0, 0.1324], ["Pt", "4i", 0.3616, 0, 0.546], ["Pt", "4i", 0.4701, 0, 0.222], ["Al", "2d", 0, 0.5, 0.5], ["Al", "4i", 0.0413, 0, 0.3488], ["Al", "4i", 0.2141, 0, 0.3958], ["Al", "4i", 0.3234, 0, 0.0334], ["Al", "4i", 0.3746, 0, 0.7967]]}}, "notes_on_the_results": {"notes": ["Another structure of this formula, one built by analogy with a form of CaPd₂Al₃, in space group P6/mmm, lies 13 meV per atom below the crystal. That structure has a formation energy of −1.012 eV per atom and 17.8 Å³ per atom, and is listed with 18 atoms in its primitive cell. On its own mesh of k-points, that structure's gap is zero in r²SCAN.", "No lower state came from starting with parallel spins."]}, "run_times": {"relaxation_and_ground_state": ["The learned potential PET-MAD, first guess at the structure, which DFT may not use (18 atoms): 15 s on 4 vCPUs (AMD EPYC).", "Our DFT code, r²SCAN single point (18 atoms, 36 k-points, spin-polarised): 26 s on 4 vCPUs (AMD EPYC).", "Our DFT code, r²SCAN single point, 4 runs (18 atoms): from 7 s (120 k-points, light settings) to 19 s (120 k-points, spin-polarised, light settings) on 16 vCPUs (AMD EPYC), summing to 57 s.", "Our DFT code, r²SCAN relaxation (18 atoms, 120 k-points, 6 steps): 15 s on 16 vCPUs (AMD EPYC).", "Our DFT code, r²SCAN single point with band energies (18 atoms, 144 k-points, bands at 229 k-points): 29 s on 16 vCPUs (AMD EPYC).", "Our DFT code, r²SCAN single point with density of states (18 atoms, 60 k-points, 480-point k-mesh for the density of states): 19 s on 16 vCPUs (AMD EPYC).", "Our DFT code, r²SCAN+SOC single point with density of states (18 atoms, 60 k-points, 480-point k-mesh for the density of states): 63 s on 16 vCPUs (AMD EPYC).", "Together these used 52 vCPU-minutes."]}}